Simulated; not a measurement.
{"series": "The residual resistivity of Ni2Si (δ phase) with Si on sites of Ni", "what_changes": "their number", "about": "These values are gathered from the members' own records, and the series may have further members that aren't given here. A pair of members is compared in the methods that have both. The methods disagree on it if two put it in opposite orders, each by more than any stated margin, and it's otherwise too close to tell if one is within that margin. Signs are counted likewise. A percentage is null where the mean size is within the margin. Agreement between methods doesn't show that they're right.", "quantities": [{"quantity": "the residual resistivity, in µΩ·cm", "methods_and_checks": ["The Kubo–Greenwood formula on plane-wave DFT in VASP, with our own extrapolation from an added scattering rate η to none, in three random supercells of about 200 sites, with their atoms at rest after relaxations by a learned potential and then PBEsol. The cells' scatter leaves a value unsure by several per cent or more, in all the methods alike, so close members' order is unsure. We didn't calculate whether a crystal would hold so much disorder. We compared about 680 of our results with about 3 defects for each 100 sites, in PBEsol, with the dilute limit by another method and program, which they needn't match exactly. In hosts with ample carriers, about 530 defects with no spin gave a median of 0.99 times that limit, with four fifths between 0.78 and 1.22 times, and all between 0.3 and 2.5. Another 70 weak scatterers, whose limit is under 5 µΩ·cm, gave 0.8 to 2.3 times, and 34 that were run with spin 0.2 to 1.9. In semimetals and other hosts with few carriers, 46 gave 0.1 to 3.3 times. That leaves out the cases that we call unresolved and ten whose guests lay in another place, and no larger amount was compared. The functionals share these errors, so their spread is no bound on them. This method narrowly passed its lab check on crystals. r²SCAN (or PBEsol, for three with moments) was off by a factor of 1.32 on average, where our limit for passing is 1.35, against the measured residual resistivities of 21 crystals with 2 to 26% of vacancies or solutes. It gave 0.6 to 1.3 times the measured value, but 3.5 times for one nitride whose perfect crystal is unstable. It put in the right order all ten pairs that differ only in amount, and whose measured values differ by over 20%. None had interstitials or exchanged atoms, and none was of NiAl, TiN, Ru, Mo, Rh or Ir."], "members": [{"member": "3.1 for each 100 of all its sites, which is 5% of its Ni sites", "note": "The perfect crystal should give zero, but gives 4.4 µΩ·cm in r²SCAN, 4.8 µΩ·cm in PBEsol and 4.8 µΩ·cm in LDA, as the fit can take low transitions between a crystal's own bands for scattering. This value may be too high by about as much.", "r²SCAN": 43.2, "PBEsol": 43.4, "LDA": 42.5}, {"member": "6.2 for each 100 of all its sites, which is 9% of its Ni sites", "r²SCAN": 72.6, "PBEsol": 72.4, "LDA": 71.2}, {"member": "12.0 for each 100 of all its sites, which is 18% of its Ni sites", "note": "In the relaxation up to 13 of a cell's atoms on sites moved by over 0.6 Å, so many of its defects may have changed their form, and the name says only how they began. A cell changed its shape by 5%, which a film's surroundings might not allow.", "r²SCAN": 90.2, "PBEsol": 88.3, "LDA": 87.0}], "agreement": {"margin": 2.0, "all methods": {"on_each_member's_sign": {"agree": 3, "disagree": 0}, "on_each_pair's_order": {"agree": 3, "disagree": 0}}, "PBEsol against r²SCAN": {"on_each_member's_sign": {"agree": 3, "disagree": 0}, "on_each_pair's_order": {"agree": 3, "disagree": 0}, "mean_difference": -0.633, "mean_absolute_difference_as_percent_of_the_mean_size": 1.1, "mean_absolute_difference_in_changes_between_members_as_percent_of_their_mean_size": 4.5}, "LDA against r²SCAN": {"on_each_member's_sign": {"agree": 3, "disagree": 0}, "on_each_pair's_order": {"agree": 3, "disagree": 0}, "mean_difference": -1.77, "mean_absolute_difference_as_percent_of_the_mean_size": 2.6, "mean_absolute_difference_in_changes_between_members_as_percent_of_their_mean_size": 5.3}}}]}